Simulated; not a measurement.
{"formula": "Ba2Ce2O5", "space_group": "C2/m", "property": "magnetic ground state among collinear orders", "method": {"name": "r²SCAN+U (U = 1 eV on Ce)", "program": "dft", "known_error": "On oxides and halides of Ce and uranium we have tested it on only two measured magnets, which are too few to give its error."}, "notes": ["The moments are spins alone, and a site's is that within a sphere whose radius is about 0.4 of its atom's shortest bond.", "The electrons with a U may settle in several states, and this is the lowest that a search found in this cell. The moment on Ce is the spin alone, without the orbital moment, which opposes the spin and is usually larger.", "In our tests on UO₂, CeO₂ and CeF₃, the gap in r²SCAN+U was about 1 to 3 eV too narrow (against the measured gaps in Chen and Kaltsoyannis, J. Phys. Chem. C 126, 11426, 2022; Lukens et al., Chemical Science, 2023; and Itoh et al., Journal of Luminescence, 2009)."], "caution": "Some of these results are doubtful; see the notes after them.", "values": {"magnetic_order": "antiferromagnetic", "kind_of_order_is_decided_in_this_method": false, "net_moment_μB_per_formula_unit": 0.0, "site_moments_μB": {"Ce": [0.92, -0.92]}, "list_of_orders": [{"order": "the ground state's order (spins opposed in all of the Ce–Ce pairs at 3.74 Å, none at 3.79 Å, none at 4.41 Å and all at 5.02 Å)", "energy_meV_per_magnetic_atom": -0.4}, {"order": "spins opposed in all of the Ce–Ce pairs at 3.74 Å, none at 3.79 Å, none at 4.41 Å and none at 5.02 Å", "energy_meV_per_magnetic_atom": -0.3}, {"order": "spins opposed in all of the Ce–Ce pairs at 3.74 Å, half at 3.79 Å, all at 4.41 Å and all at 5.02 Å", "energy_meV_per_magnetic_atom": -0.2}, {"order": "spins opposed in all of the Ce–Ce pairs at 3.74 Å, half at 3.79 Å, all at 4.41 Å and none at 5.02 Å", "energy_meV_per_magnetic_atom": -0.1}, {"order": "parallel spins", "energy_meV_per_magnetic_atom": 0}]}, "structure": {"cell": {"a": 12.916, "b": 4.41, "c": 7.367, "beta": 124.52}, "sites": [["Ba", "4i", 0.3701, 0, 0.0149], ["Ce", "4i", 0.1097, 0, 0.4107], ["O", "2a", 0, 0, 0], ["O", "4i", 0.1207, 0, 0.7401], ["O", "4i", 0.3446, 0, 0.63]], "relaxed_in": "r²SCAN+U (U = 1 eV on Ce)", "starting_structure": "a calculated one from the Alexandria database"}, "ground_state": {"method": "r²SCAN+U", "program": "dft", "energy_above_hull_meV_per_atom": 35}, "notes_on_the_results": {"notes": ["By their coarse meshes of k-points, the list's energies can be several meV off.", "The lowest orders that were compared lie within 1 meV per magnetic atom of each other, so in this method the crystal would order only below about 10 K, if at all, unless other pairs of spins couple more strongly.", "The magnetic order is undecided, since the lowest states are too close to rank with confidence. One of them has a net moment of 2.0 μB per formula unit, and the values are for another. Spins are opposed in all of the Ce–Ce pairs at 3.74 Å and in none at 3.79 Å. The spins form alternating (1 0 −2) layers, 1.7 Å apart. The pairs that O bridges at over 140° are Ce–O–Ce at 4.41 Å (140°), all parallel; and Ce–O–Ce at 5.02 Å (180°), all opposed.", "This is the lowest state found from 13 collinear starts. The list's distances and energies, per Ce, are from rougher runs with fewer k-points, on the structure relaxed from parallel spins. With the full k-points, and relaxed only where that promised a gain, this state lies 0.3 meV per Ce below parallel spins. Relaxing this order promised next to no gain, so its structure is the one to which the parallel start relaxed. The gap depends on the order: in r²SCAN+U and on the same k-points, another state, with a net moment of 2.0 μB per formula unit, has a gap that is 0.09 eV narrower. The list leaves out further states, from 0.0 up."]}}